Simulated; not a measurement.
{"reaction": "[Ni(H₂O)₆]²⁺ + CO₃²⁻ ⇌ [Ni(CO₃)(H₂O)₄] + 2 H₂O", "what": "Binding of CO₃²⁻, to give Ni(II) with 1 × carbonate, at a net charge of 0", "ligand": {"name": "carbonate", "as_a_neutral_molecule": "H₂CO₃", "SMILES_without_its_movable_protons,_and_with_its_donors_numbered": "[O-:1]C([O-:2])=[O:3]"}, "about": "An equilibrium in water at 25 °C and infinite dilution, of the sort that decides what wet etches, cleans and polishes dissolve and keep in solution. A complex here has one central atom, and is given in its lowest form found, with whatever number of bound waters that has. Ions and ligands are crossed to fill series, so many of these species would really precipitate, polymerise or react further, or form too slowly to be seen, and none of that is considered.", "series": ["Binding of CO₃²⁻, to give M(II) with 1 × carbonate, at a net charge of 0", "Binding of L, with a charge of −2, to give Ni(II) with 1 × L, at a net charge of 0", "Binding of CO₃²⁻, to give Ni(II) with n × carbonate, at a net charge of +2 − 2n"], "method": {"solvent": "There are two models of the water, both inside a continuum. The fuller one gives each solute 12 explicit outer waters, beyond any that are bound to its centre. The other has no outer waters. The continuum has no hydrogen bonds, and hydrates small or highly charged ions too weakly, so without outer waters a reaction that neutralises charge is often too favourable by many powers of ten.", "structures": "The learned potential OrbMol-v2, with a cheap continuum and corrections from DFT, searched the number of bound waters, the donors, the protons' places, the shape and the conformation. The lowest forms were then relaxed in B3LYP-D4 by PySCF, in C-PCM water with SMD's radii, with def2-SVP on H to F, def2-TZVP on heavier atoms (less the main groups' f functions), and diffuse functions on N, chalcogens and halogens. They were ranked by their free energy in ωB97M-V, the main method, less 8 kJ/mol for each bound water, which is our estimate of its gain from outer waters. The lowest was given outer waters, as were any close second and any likely form with one or two more bound waters, which may last only among outer ones. The lowest of those was then taken, by that method and the potential's vibrations, or by DFT's own where those were in doubt. It's used in every method. The model with no outer waters uses the form from which that cluster was begun, which needn't be its own lowest. Except under its clusters, a species is described below as it is with no outer waters.", "outer_waters": "The learned potential searched about 250 arrangements of the outer waters on that form, and B3LYP-D4 relaxed the whole of the likeliest cluster in which the solute keeps its protons and ligands. Its vibrations are from one-sided differences of DFT's forces, less the potential's estimate of their anharmonic error. A solute X has the chemical potential of X(H₂O)₁₂, less that of (H₂O)₁₂ at a twelfth of the liquid's concentration. One minimum so stands for the liquid's many arrangements. Bound waters may come off as it relaxes, which leaves more than 12 outer ones, and those further ones are subtracted at water's own chemical potential. The solute's conformation isn't searched again among the waters, so it may keep an inner hydrogen bond that they would really open. A free ligand, or an ion with only water's ligands, usually has the mean of two or three independent searches. Any CCSD(T) value with outer waters is ωB97M-V's, plus what CCSD(T) changes in the reaction without them, in which each proton is for this counted as H₃O⁺ less H₂O. There is none if a species has another form among the waters.", "free_energies": "All methods share the terms for nuclear motion: a rigid rotor with B3LYP-D4's unscaled harmonic vibrations, from differences of its forces, with Grimme's free-rotor entropy for modes under about 100 cm⁻¹. Small imaginary wavenumbers, which waters' nearly free turns often give, count as real. The terms include the spin's multiplicity and the symmetry number, which for a complex and its clusters is that of its donors on the nearest ideal polyhedron, halved if it's chiral and its ligand isn't. A linear complex has the whole molecule's, if that is larger. Other forms, conformers and orbital degeneracy aren't counted. Solutes are at 1 mol/L, and water is the pure liquid.", "energies": "Final energies are single points by PySCF, in the def2-TZVPD basis with density fitting, in SMD's continuum of water at 25 °C, with SMD18's radii for Br and I and at least 2 Å for each metal. Elements past Kr have def2's scalar-relativistic core potentials, and there is no other relativity, no spin–orbit coupling and no counterpoise correction. The second continuum is C-PCM, with 1.2 times the van der Waals radii (1.32 Å for H, and at least 2.4 Å for metals) and no surface tensions. The values in a vacuum are on the same structures. There most ions with two or more negative charges don't bind their last electrons, which only the basis holds in. Open shells are unrestricted. Several fillings of the centre's open shell were tried where its levels lie close. ", "water": "With outer waters, a water molecule's chemical potential is the step from (H₂O)₁₂ to (H₂O)₁₃, by the means of about 16 searches of each. Without them, it's that of one molecule in the continuum, at 55.34 mol/L.", "properties": "Charges, spins and Wiberg's bond orders are of ωB97M-V's orbitals in SMD, in intrinsic atomic orbitals that are built on the free atoms' Hartree–Fock orbitals. The frontier levels are that calculation's too, where the lowest empty one is often a diffuse state, and the dipole is about the centre of mass.", "tests": "Of 464 species that were searched again with twice the starts, 13 came out over 14 kJ/mol lower with outer waters, which is 2.5 powers of ten in a constant, and 13 as much higher. The largest fall was 25 kJ/mol. Of 925 searches of outer waters on ions that had several, 1 ended over 25 kJ/mol above their middle one, or the lower of two. Such a stray is left out, but wouldn't be noticed in a complex with a ligand, which nearly always has only one. In 189 reactions with no outer waters, ωB97M-V/def2-QZVPPD was 2.9 kJ/mol from the main method on average (4.2% of their free energies' mean size). In 189 reactions with no outer waters, ωB97M-V by Psi4 was 0.9 kJ/mol from the main method on average (1.3% of their free energies' mean size).", "runs": "The runs below include those on rival forms, whose warnings needn't apply to the forms that are used."}, "results": [{"model": "with 12 outer waters", "equation": "[Ni(H₂O)₆]²⁺ + CO₃²⁻ ⇌ [Ni(CO₃)(H₂O)₄] + 2 H₂O", "known_error": "Against 553 binding constants that were measured, or follow from measured constants, ωB97M-V's values with 12 outer waters were 2.5 powers of ten off on average (50% of their mean size), with a mean error of +1.8. The other methods' average misses were: PBE0-D3(BJ) 3.3, r²SCAN-D4 2.9, CCSD(T) 2.5 (on 131). Between like-charged cases that differ only in the ion or the ligand, the 2741 changes were off by 67% of their measured mean size, and 92% of the 1754 of a power of ten or more had the right sign. Within one oxidation state, the 2708 changes were off by 67% of their measured mean size, and 92% of the 1736 of a power of ten or more had the right sign. The check of ωB97M-V, whose marks were 2 powers of ten, 50% and 85%, was missed. For the 172 with a ligand that we class, like this one, as binding by two donors, the mean error was +2.3, with a standard deviation of 1.8. For the 77 with this case's charges, the mean error was +2.1, with a standard deviation of 2.1. For the 43 with this ion, the mean error was +3.4, with a standard deviation of 2.5. For the 5 with this ligand, the mean error was +3.2, with a standard deviation of 1.6.", "scatter": "Independent searches of one solute's outer waters scatter by about 6 kJ/mol, which here is a standard deviation of about 1.3 in the value.", "log₁₀ K of binding": {"ωB97M-V": 8.6, "PBE0-D3(BJ)": 10.1, "r²SCAN-D4": 9.7}, "agreement": "The 3 methods agree in sign, and span 1.5, or 17% of ωB97M-V's value. They share the structures and the model of the water, whose errors aren't in that spread."}, {"model": "with no outer waters", "equation": "[Ni(H₂O)₆]²⁺ + CO₃²⁻ ⇌ [Ni(CO₃)(H₂O)₄] + 2 H₂O", "known_error": "Against 553 binding constants that were measured, or follow from measured constants, ωB97M-V's values with no outer waters were 9.3 powers of ten off on average (185% of their mean size), with a mean error of +9.3. The other methods' average misses were: PBE0-D3(BJ) 10.0, r²SCAN-D4 10.1, LC-ωPBE-D3(BJ) 10.4, CCSD(T) 9.1 (on 188). Between like-charged cases that differ only in the ion or the ligand, the 2741 changes were off by 121% of their measured mean size, and 93% of the 1754 of a power of ten or more had the right sign. Within one oxidation state, the 2708 changes were off by 120% of their measured mean size, and 93% of the 1736 of a power of ten or more had the right sign. The check of ωB97M-V, whose marks were 2 powers of ten, 50% and 85%, was missed. For the 172 with a ligand that we class, like this one, as binding by two donors, the mean error was +9.8, with a standard deviation of 4.6. For the 77 with this case's charges, the mean error was +10.2, with a standard deviation of 3.4. For the 43 with this ion, the mean error was +9.3, with a standard deviation of 5.4. For the 5 with this ligand, the mean error was +12.5, with a standard deviation of 2.1.", "log₁₀ K of binding": {"ωB97M-V": 17.5, "PBE0-D3(BJ)": 17.7, "r²SCAN-D4": 19.1, "LC-ωPBE-D3(BJ)": 17.8}, "agreement": "The 4 methods agree in sign, and span 1.6, or 9% of ωB97M-V's value. They share the structures and the model of the water, whose errors aren't in that spread.", "in_another_continuum": {"ωB97M-V in C-PCM": 26.6}}], "free_energy's_parts_kJ_per_mol": {"ωB97M-V energy in a vacuum": -1704.3, "ωB97M-V SMD solvation": 1628.1, "B3LYP-D4 nuclear motion, with spin and symmetry": -23.7, "total with no outer waters": -99.9, "ωB97M-V change to the model with outer waters": 50.7, "total with 12 outer waters": -49.2}, "species": [{"species": "[Ni(H₂O)₆]²⁺", "spin": "triplet", "spins_tried": ["triplet"], "ωB97M-V_⟨S²⟩": 2.003, "coordination_number": 6, "shape": "octahedral", "bonds_to_the_centre": [{"donor": "H₂O", "B3LYP-D4_lengths_Å": [2.083, 2.084, 2.085, 2.086, 2.086, 2.088], "ωB97M-V_bond_orders": [0.17, 0.17, 0.17, 0.17, 0.17, 0.16]}], "ωB97M-V_charges_e": {"Ni": 1.42, "H₂O, on average": 0.1}, "ωB97M-V_spin_on_the_centre": 1.78, "most_positive_proton": {"on": "O", "ωB97M-V_charge_e": 0.436, "B3LYP-D4_bond_length_Å": 0.972}, "ωB97M-V_levels_eV": {"highest filled": -11.33, "lowest empty": 0.349}, "ωB97M-V_dipole_D": 3.65, "ωB97M-V_SMD_solvation_energy_kJ_per_mol": -916.6, "B3LYP-D4_zero_point_energy_kJ_per_mol": 390.5, "B3LYP-D4_symmetric_stretch_of_the_bonds_to_the_centre_cm⁻¹": 361, "symmetry_number": 24, "searched": {"relaxations by the learned potential": 264, "constitutions ranked by DFT": 7, "forms that DFT began to relax": 5}, "its_clusters_with_outer_waters": [{"hydrogen_bonds_given_to_the_outer_waters": 12, "hydrogen_bonds_taken_from_them": 6, "ωB97M-V_charge_on_them_e": 0.51, "B3LYP-D4_bonds_to_the_centre_Å": {"H₂O": [2.1, 2.103, 2.104, 2.112, 2.113, 2.114]}, "ωB97M-V_chemical_potential_less_that_with_no_outer_waters_kJ_per_mol": -19.2}, {"hydrogen_bonds_given_to_the_outer_waters": 12, "hydrogen_bonds_taken_from_them": 5, "ωB97M-V_charge_on_them_e": 0.55, "B3LYP-D4_bonds_to_the_centre_Å": {"H₂O": [2.098, 2.099, 2.101, 2.102, 2.119, 2.124]}, "ωB97M-V_chemical_potential_less_that_with_no_outer_waters_kJ_per_mol": -19.9}, {"hydrogen_bonds_given_to_the_outer_waters": 12, "hydrogen_bonds_taken_from_them": 5, "ωB97M-V_charge_on_them_e": 0.56, "B3LYP-D4_bonds_to_the_centre_Å": {"H₂O": [2.079, 2.094, 2.108, 2.108, 2.121, 2.14]}, "ωB97M-V_chemical_potential_less_that_with_no_outer_waters_kJ_per_mol": -19.3}]}, {"species": "CO₃²⁻", "spin": "singlet", "ωB97M-V_most_negative_donor's_charge_e": -0.93, "ωB97M-V_levels_eV": {"highest filled": -8.103, "lowest empty": 1.216}, "ωB97M-V_dipole_D": 0.0, "ωB97M-V_SMD_solvation_energy_kJ_per_mol": -1076.3, "B3LYP-D4_zero_point_energy_kJ_per_mol": 35.7, "symmetry_number": 6, "searched": {"relaxations by the learned potential": 132, "constitutions ranked by DFT": 1, "forms that DFT began to relax": 3}, "its_clusters_with_outer_waters": [{"hydrogen_bonds_given_to_the_outer_waters": 0, "hydrogen_bonds_taken_from_them": 8, "ωB97M-V_charge_on_them_e": -0.66, "ωB97M-V_chemical_potential_less_that_with_no_outer_waters_kJ_per_mol": -55.6}, {"hydrogen_bonds_given_to_the_outer_waters": 0, "hydrogen_bonds_taken_from_them": 8, "ωB97M-V_charge_on_them_e": -0.66, "ωB97M-V_chemical_potential_less_that_with_no_outer_waters_kJ_per_mol": -47.8}, {"hydrogen_bonds_given_to_the_outer_waters": 0, "hydrogen_bonds_taken_from_them": 7, "ωB97M-V_charge_on_them_e": -0.65, "ωB97M-V_chemical_potential_less_that_with_no_outer_waters_kJ_per_mol": -48.0}]}, {"species": "[Ni(CO₃)(H₂O)₄]", "spin": "triplet", "spins_tried": ["triplet"], "ωB97M-V_⟨S²⟩": 2.003, "coordination_number": 6, "shape": "distorted octahedral", "opposite_each_other": ["H₂O and H₂O", "H₂O and O of CO₃", "H₂O and O of CO₃"], "bonds_to_the_centre": [{"donor": "O of CO₃", "B3LYP-D4_lengths_Å": [2.057, 2.058], "ωB97M-V_bond_orders": [0.22, 0.22]}, {"donor": "H₂O", "B3LYP-D4_lengths_Å": [2.107, 2.107, 2.118, 2.12], "ωB97M-V_bond_orders": [0.15, 0.15, 0.15, 0.15]}], "ωB97M-V_charges_e": {"Ni": 1.37, "CO₃": -1.72, "H₂O, on average": 0.09}, "ωB97M-V_spin_on_the_centre": 1.75, "most_positive_proton": {"on": "O", "ωB97M-V_charge_e": 0.434, "B3LYP-D4_bond_length_Å": 0.971}, "ωB97M-V_levels_eV": {"highest filled": -8.958, "lowest empty": 0.557}, "ωB97M-V_dipole_D": 20.48, "ωB97M-V_SMD_solvation_energy_kJ_per_mol": -303.2, "B3LYP-D4_zero_point_energy_kJ_per_mol": 300.4, "symmetry_number": 2, "searched": {"relaxations by the learned potential": 176, "constitutions ranked by DFT": 23, "forms that DFT began to relax": 9}, "other_forms": [{"form": "[Ni(CO₃)(H₂O)₅]", "spin": "triplet", "shape": "octahedral", "donors": {"O of CO₃": 1, "H₂O": 5}, "free_energy_above_it_with_no_outer_waters_kJ_per_mol": {"ωB97M-V": 12.1, "PBE0-D3(BJ)": 9.6, "r²SCAN-D4": 8.8, "LC-ωPBE-D3(BJ)": 14.6}}], "B3LYP-D4_harmonic_wavenumbers_cm⁻¹": "78i 50 77 81 86 107 116 138 141 145 151 163 201 247 260 313 317 319 350 436 438 463 470 560 572 577 596 668 736 840 1061 1303 1545 1576 1580 1582 1587 3748 3748 3750 3754 3821 3822 3822 3827", "B3LYP-D4_atoms_Å": "Ni 0.000 0.000 0.000; O 0.069 1.876 0.842; C 0.723 2.339 -0.195; O 0.948 1.441 -1.123; O 1.100 3.533 -0.291; O 0.262 -1.692 -1.227; O -1.048 -1.141 1.428; O 1.776 -0.603 0.989; O -1.885 0.392 -0.883; H -0.572 -1.242 2.269; H -2.170 -0.293 -1.510; H 2.516 -0.711 0.370; H -0.183 -1.634 -2.089; H -0.071 -2.513 -0.828; H 2.071 0.083 1.610; H -1.908 -0.759 1.666; H -1.883 1.218 -1.394", "forms_compared_with_outer_waters": {"about": "Each is from its own search, and as DFT left it. Their free energies are by ωB97M-V and the learned potential's vibrations, and are unsure by about 10 kJ/mol. ", "forms": [{"form": "[Ni(CO₃)(H₂O)₄]", "spin": "triplet", "shape": "octahedral", "donors": {"O of CO₃": 2, "H₂O": 4}, "free_energy_kJ_per_mol": 0}, {"form": "[Ni(CO₃)(H₂O)₅]", "spin": "triplet", "shape": "octahedral", "donors": {"O of CO₃": 1, "H₂O": 5}, "free_energy_kJ_per_mol": 8}]}, "its_clusters_with_outer_waters": [{"hydrogen_bonds_given_to_the_outer_waters": 8, "hydrogen_bonds_taken_from_them": 7, "ωB97M-V_charge_on_them_e": 0.13, "B3LYP-D4_bonds_to_the_centre_Å": {"O of CO₃": [2.091, 2.112], "H₂O": [2.084, 2.106, 2.109, 2.12]}, "ωB97M-V_chemical_potential_less_that_with_no_outer_waters_kJ_per_mol": -37.3}], "the_first_cluster's_B3LYP-D4_atoms_Å": "Ni 0.000 0.000 0.000; O 0.185 1.823 1.050; C 0.834 2.352 0.060; O 1.002 1.558 -0.970; O 1.283 3.534 0.077; O 0.178 -1.463 -1.473; O -1.009 -1.228 1.383; O 1.823 -0.738 0.791; O -1.899 0.650 -0.647; H -0.488 -1.388 2.216; H -2.343 0.023 -1.278; H 2.553 -0.428 0.211; H -0.103 -1.129 -2.362; H -0.449 -2.192 -1.267; H 1.964 -0.271 1.649; H -1.836 -0.766 1.668; H -1.966 1.553 -1.048; O -3.008 -1.181 -2.310; H -2.309 -1.049 -2.987; H -2.708 -1.951 -1.784; O 4.054 2.312 3.091; H 4.104 2.578 2.136; H 4.860 1.797 3.252; O -0.144 2.107 -3.374; H -0.959 2.522 -3.019; H 0.382 1.954 -2.552; O 0.370 -1.470 3.696; H 0.973 -2.228 3.723; H 0.952 -0.681 3.607; O 4.038 3.043 0.453; H 3.117 3.360 0.317; H 4.057 2.203 -0.054; O 3.537 0.629 -0.944; H 3.918 0.308 -1.775; H 2.656 1.015 -1.175; O -2.182 3.121 -1.765; H -3.100 3.379 -1.940; H -1.765 3.889 -1.294; O -0.767 -0.473 -3.826; H -0.554 0.500 -3.749; H -0.415 -0.765 -4.679; O -1.853 -3.053 -0.504; H -1.630 -2.584 0.333; H -1.858 -4.000 -0.297; O 1.747 0.827 3.072; H 1.171 1.351 2.468; H 2.592 1.336 3.146; O -3.217 0.338 1.736; H -2.921 0.586 0.828; H -4.070 -0.105 1.613; O -0.887 5.125 -0.451; H -0.049 4.650 -0.231; H -0.622 5.837 -1.054"}], "run_times": ["a search by a learned potential (OrbMol-v2, with a cheap continuum), with single points by B3LYP-D4 in C-PCM water in PySCF, 3 runs (3 to 19 atoms): 18 to 114 s each on 8 vCPUs (AMD EPYC, Intel Xeon).", "relaxation of the likeliest forms by B3LYP-D4 in C-PCM water, in PySCF, 2 runs (19 to 20 atoms): 481 to 1,469 s each on 8 vCPUs (AMD EPYC, Intel Xeon).", "a search by a learned potential (OrbMol-v2, with a cheap continuum), with single points and forces by B3LYP-D4 in C-PCM water in PySCF, 2 runs (19 to 20 atoms): 189 to 671 s each on 8 vCPUs (AMD EPYC).", "relaxation of the likeliest forms by B3LYP-D4 in C-PCM water, in PySCF, 2 runs (3 to 4 atoms): 17 to 41 s each on 4 vCPUs (AMD EPYC, Intel Xeon).", "vibrations by B3LYP-D4 in C-PCM water, in PySCF, 2 runs (3 to 4 atoms): 5 to 15 s each on 4 vCPUs (AMD EPYC, Intel Xeon).", "def2-TZVPD single points in PySCF, in four functionals in SMD water, and in ωB97M-V also in C-PCM and a vacuum, 10 runs (3 to 20 atoms): 11 to 974 s each on 4 vCPUs (AMD EPYC, Intel Xeon).", "vibrations by B3LYP-D4 in C-PCM water, in PySCF, 3 runs (17 to 20 atoms): 258 to 703 s each on 16 vCPUs (AMD EPYC).", "a search of outer waters by a learned potential (OrbMol-v2, with a cheap continuum), 8 runs (40 to 56 atoms): 610 to 1,250 s each on 32 vCPUs (AMD EPYC, Intel Xeon).", "relaxation with outer waters by B3LYP-D4 in C-PCM water, in PySCF, 7 runs (40 to 55 atoms): 580 to 1,260 s each on 16 vCPUs (AMD EPYC, Intel Xeon).", "vibrations with outer waters by B3LYP-D4 in C-PCM water, in PySCF, 15 runs (40 to 55 atoms): 899 to 2,916 s each on 32 vCPUs (AMD EPYC, Intel Xeon).", "def2-TZVPD single points in PySCF, in three functionals in SMD water, 4 runs (53 to 55 atoms): 1,381 to 1,764 s each on 16 vCPUs (AMD EPYC, Intel Xeon).", "def2-TZVPD single points in PySCF, in three functionals in SMD water, 3 runs (40 atoms): 715 to 918 s each on 8 vCPUs (AMD EPYC, Intel Xeon).", "relaxation with outer waters by B3LYP-D4 in C-PCM water, in PySCF (56 atoms): 1,231 s on 32 vCPUs (Intel Xeon).", "def2-TZVPD single points in PySCF, in three functionals in SMD water (56 atoms): 1,266 s on 32 vCPUs (AMD EPYC)."]}